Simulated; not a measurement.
{"formula": "FrPu2Cl7", "space_group": "Cmmm", "property": "Bader charges", "method": {"name": "r²SCAN+U (U = 1 eV on Pu), with Bader's analysis of the density", "program": "our DFT code", "known_error": "In our tests on over 100 crystals, our DFT code's and VASP's mean charges of an element differed by 0.01 e in the median, and by about 0.3 e at most, in perchlorates, where our DFT code's match a calculation with all the electrons."}, "notes": ["A Bader charge is not an oxidation state: in a salt it's usually smaller, and in an alloy it also counts how the atoms share the space.", "Our own script averages the atoms' charges, and gives any maximum of the density on a bond between two like atoms of a non-metal or metalloid to those atoms.", "The values leave out spin–orbit coupling.", "The remaining notes are on the crystal's structure and ground state.", "Nearly all the compounds of Fr from which the hull is built are copies of like elements' compounds, so a missing competing phase is likelier than usual.", "With spin–orbit coupling a gap in r²SCAN+U is usually too narrow, so it needn't be nearer the real one than the gap without.", "r²SCAN+U can choose the wrong magnetic order, or give one to a crystal that really has none."], "caution": "The crystal's structure or ground state is in some doubt; see the notes after the results.", "structure": {"cell": {"a": 8.706, "b": 14.205, "c": 5.465}, "sites": [["Fr", "2a", 0, 0, 0], ["Pu", "4j", 0, 0.305, 0.5], ["Cl", "2c", 0.5, 0, 0.5], ["Cl", "4i", 0, 0.293, 0], ["Cl", "8q", 0.1876, 0.1415, 0.5]], "relaxed_in": "r²SCAN+U (U = 1 eV on Pu)", "starting_structure": "a guess, made by putting other elements into another crystal's structure, with its cell estimated from like compounds, by learned potentials and a fit to DFT's volumes"}, "values": {"mean_charges_e": {"Fr": 0.92, "Pu": 2.1, "Cl": -0.73}, "mean_basin_volumes_Å3": {"Fr": 45.2, "Pu": 19.9, "Cl": 33.1}}, "ground_state": {"method": "r²SCAN+U", "program": "our DFT code", "energy_above_hull_meV_per_atom": 3, "magnetic_order": "antiferromagnetic"}, "notes_on_the_results": {"notes": ["The basins leave out 6% of the cell, where the density is under 0.001 electrons per bohr³.", "The remaining notes are on the crystal's structure and ground state.", "The ground state's moments on plutonium are the spins alone, without the orbital moments that spin–orbit coupling brings. The real moments on plutonium, and their order, may be quite different, or they may vanish."]}, "run_times": {"this_property": ["Our DFT code, r²SCAN+U single point with Bader charges (20 atoms, 90 k-points, spin-polarised): 2.4 min on 16 vCPUs (Intel Xeon)."]}}